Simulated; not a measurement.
{"formula": "PtCu", "space_group": "R-3m", "property": "surface energy and work function", "of": {"face": "(0 0 0 1)", "terminations": ["Pt, with Cu at 2.12 Å beneath it as cut", "Cu, with Pt at 2.12 Å beneath it as cut"]}, "method": {"name": "r²SCAN on a slab", "program": "dft", "known_error": "In our r²SCAN tests, work functions were 0.2 eV too low on average and up to 0.7 (37 faces of 16 crystals), and five elements' mean surface energies within 21% of measurement; compounds' are untested."}, "notes": ["The surface stress is rough: in our test on one face of a metal, it went from 0.8 to 1.9 N/m with the mesh and the thickness.", "The cut breaks 46.8 Pt–Cu (2.64 Å) bonds per nm², for the two new faces together.", "The slab's two sides differ, so its energy and stress are their means, and any pair of numbers is in the order of the terminations.", "The slab is bare and stoichiometric. A learned potential (PET-OMat) chose its cut and starting positions, from which r²SCAN relaxed it, with its middle held. A reconstruction may have been missed, and no other thickness was tried.", "The values leave out spin–orbit coupling."], "caution": "Some of these results are doubtful; see the notes after them.", "structure": {"cell": {"a": 2.72, "c": 12.748}, "sites": [["Pt", "3a", 0, 0, 0], ["Cu", "3b", 0, 0, 0.5]], "relaxed_in": "r²SCAN", "starting_structure": "a calculated one from the Materials Project", "slab": {"atoms": 8, "thickness_A": 17.0, "surface_cell": {"a": 2.72, "b": 2.72, "gamma": 120.0}}}, "values": {"mean_surface_energy_J_per_m2": 1.71, "work_function_eV": [5.7, 4.87], "mean_tensile_surface_stress_averaged_over_directions_N_per_m": 3.5, "outer_atoms_move_out_from_slab_middle_A": [{"Pt": -0.02}, {"Cu": -0.01}]}, "ground_state": {"method": "r²SCAN", "program": "dft", "energy_above_hull_meV_per_atom": 0, "magnetic_order": "none"}, "notes_on_the_results": {"notes": ["The crystal itself has a stress across the face that comes to 0.4 N/m, so the surface stress may be off by about as much.", "The remaining notes are on the crystal's structure and ground state.", "Learned potentials relaxed some other structures of this formula and put them higher, and DFT didn't calculate them, so one may still be lower."]}, "run_times": {"this_property": ["The learned potential PET-OMat, first guess at the structure, which DFT may not use (2 atoms): 13 s on 4 vCPUs (Intel Xeon).", "The learned potential PET-OMat, screening and relaxations of candidate slabs, 3 runs (at most 112 atoms): from 23 s (1 face) to 63 s (12 faces) on 16 vCPUs (AMD EPYC), summing to 1.9 min.", "r²SCAN relaxation in a fixed cell, 3 runs (cell with vacuum): from 65 s (14 atoms, 112 k-points, 3 steps) to 4.8 min (28 atoms, 70 k-points, 5 steps) on 16 vCPUs, summing to 8.4 min.", "r²SCAN relaxation in a fixed cell (8 atoms, 196 k-points, cell with vacuum, 3 steps): 57 s on 4 vCPUs (Intel Xeon).", "r²SCAN single point, 3 runs (cell with vacuum): from 39 s to 1.7 min (both of those: 14 atoms, 240 k-points) on 16 vCPUs, summing to 3.7 min.", "r²SCAN single point, 5 runs: from 15 s (2 atoms, 6,400 k-points) to 1.9 min (4 atoms, 3,920 k-points) on 4 vCPUs, summing to 4.2 min.", "Together these used 4.1 vCPU-hours.", "These runs were for 4 cuts of its faces together."]}}